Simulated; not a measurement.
{"formula": "K3Ce2ZrS6", "space_group": "C2/m", "property": "magnetic ground state among collinear orders", "method": {"name": "r²SCAN+rVV10", "program": "dft", "known_error": "On compounds of Ce, Yb and the actinides in our tests, it told rightly whether a magnet has a net moment or is an antiferromagnet in 29 of 41, and gave moments to 30 of 43 that have no magnetic order. Its competing phases and elements may have used any of our builds. Put on one zero, their energies agreed within 0.13 meV per atom in nine of ten, but about one magnetic run in fifty ended in another state."}, "notes": ["The moments are spins alone, and a site's is that within a sphere whose radius is about 0.4 of its atom's shortest bond.", "r²SCAN leaves the 4f electron of trivalent Ce at the Fermi level, which can make an insulator a metal. A partly filled 4f shell has several states in r²SCAN, and a calculation can end in one that is up to 0.1 eV per atom above the lowest.", "r²SCAN+rVV10 can give a metal moments that are too large, or that the real one lacks, and can choose the wrong order.", "The moment on Ce is the spin alone, without the orbital moment, which opposes the spin and is usually larger."], "caution": "Some of these results are doubtful; see the notes after them.", "structure": {"cell": {"a": 7.049, "b": 12.223, "c": 7.642, "beta": 108.02}, "sites": [["K", "2a", 0, 0, 0], ["K", "4g", 0, 0.3309, 0], ["Ce", "4h", 0, 0.1657, 0.5], ["Zr", "2d", 0, 0.5, 0.5], ["S", "4i", 0.2581, 0, 0.7071], ["S", "8j", 0.2245, 0.344, 0.7063]], "relaxed_in": "r²SCAN+rVV10", "starting_structure": "a calculated one from the Alexandria database"}, "values": {"magnetic_order": "antiferromagnetic", "kind_of_order_is_decided_in_this_method": true, "net_moment_μB_per_formula_unit": 0.0, "site_moments_μB": {"Ce": [1.01, -1.01], "Zr": [0.32, -0.32]}, "list_of_orders": [{"order": "spins opposed in 2/3 of the Zr–Zr pairs at 7.05 Å, half of the Ce–Ce pairs at 4.06 Å, all at 4.08 Å, half at 7.63 Å and 1/3 of the Ce–Zr pairs at 4.07 Å", "energy_meV_per_magnetic_atom": -97}, {"order": "spins opposed in 2/3 of the Zr–Zr pairs at 7.05 Å, all of the Ce–Ce pairs at 4.06 Å, none at 4.08 Å, none at 7.63 Å and 2/3 of the Ce–Zr pairs at 4.07 Å", "energy_meV_per_magnetic_atom": -96}, {"order": "the ground state's order (spins opposed in 2/3 of the Zr–Zr pairs at 7.05 Å, all of the Ce–Ce pairs at 4.06 Å, none at 4.08 Å, none at 7.63 Å and 1/3 of the Ce–Zr pairs at 4.07 Å)", "energy_meV_per_magnetic_atom": -94}, {"order": "parallel spins", "energy_meV_per_magnetic_atom": 0}]}, "ground_state": {"method": "r²SCAN+rVV10", "program": "dft", "energy_above_hull_meV_per_atom": 41}, "notes_on_the_results": {"notes": ["By their coarse meshes of k-points, the list's energies can be several meV off.", "Spins are parallel out to 4.05 Å, and opposed in all of the Ce–Ce pairs at 4.08 Å.", "This is the lowest state found from 12 collinear starts. The list's distances and energies, per Ce, are from rougher runs with fewer k-points, on the structure relaxed from parallel spins. With the two compared states relaxed and with the full k-points, this state lies 96 meV per Ce below parallel spins. The order that is lowest in the list has no final run to set against this one, so the pattern of the opposed spins is in doubt. The list leaves out further states, from −86 up."]}}